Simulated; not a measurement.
{"formula": "Mo(O2)F5", "space_group": "Immm", "property": "magnetic moments under pressure", "method": {"name": "r²SCAN+rVV10, from cells of slightly less and more volume with the shape and atoms relaxed, at 0 K", "program": "dft", "known_error": "In our tests of r²SCAN on three strongly magnetic metals, the net moment's fall with pressure was within 12% of the measured one in two of them, but three times too small in YFe₂, and in 29 crystals whose d ln m/d ln V was 1 or more, another meta-GGA found no magnetic order in half, and typically differed by a factor of two in the rest."}, "notes": ["Its molecules, chains or layers are only weakly bound to one another, so the modulus, and any slope per GPa, is rough.", "The remaining notes are on the crystal's structure and ground state.", "r²SCAN+rVV10 can give a metal moments that are too large, or that the real one lacks, and can choose the wrong order."], "caution": "Some of these results are doubtful; see the notes after them.", "structure": {"cell": {"a": 3.987, "b": 7.367, "c": 8.211}, "sites": [["Mo", "2a", 0, 0, 0], ["O", "4f", 0.3488, 0.5, 0], ["F", "2b", 0, 0.5, 0.5], ["F", "8l", 0, 0.1768, 0.1586]], "relaxed_in": "r²SCAN+rVV10", "starting_structure": "a calculated one from the Alexandria database"}, "values": {"hydrostatic_bulk_modulus_GPa": 10.8}, "ground_state": {"method": "r²SCAN+rVV10", "program": "dft", "energy_above_hull_meV_per_atom": 210, "magnetic_order": "ferromagnetic", "kind_of_order_is_decided_in_this_method": false}, "notes_on_the_results": {"notes": ["With 2% less and more volume (steps of 0.02 in ln V), and the shape and atoms relaxed, in the same magnetic order, the pressure changes by +0.23 and −0.20 GPa, which is a bulk modulus of 10.8 GPa. Each 1% of volume changes a by 0.00%, b by 0.65% and c by 0.35%.", "The integral of the spin density's size, which is 0.39 μB per atom, changes by −0.04% when squeezed and by +0.03% when stretched, so d ln m/d ln V is 0.02. The net moment doesn't change.", "Its elastic constants didn't settle whether the structure is mechanically stable, and these results are for it with its symmetry kept.", "The remaining notes are on the crystal's structure and ground state.", "The magnetic order is undecided, since the lowest states are too close to rank with confidence.", "The crystal's O₂ or O₃ groups have unpaired electrons, which r²SCAN+rVV10 spreads into a band. The superoxides of K, Rb and Cs are really insulators (Kováčik et al., 2012, arXiv:1206.1423), and this crystal may well be one too."]}, "run_times": {"this_property": ["r²SCAN+rVV10 relaxation in a fixed cell, 8 runs (8 atoms, 800 k-points, spin-polarised): from 8 s (1 step) to 24 s (4 steps) on 16 vCPUs (AMD EPYC), summing to 2.2 min."]}}